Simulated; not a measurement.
{"formula": "Li2PdRh2O6", "space_group": "C2/m", "property": "relaxed structure and formation energy", "method": {"name": "r²SCAN", "program": "dft", "known_error": "On oxides and halides in our tests, it missed measured formation enthalpies by 0.07 eV per atom and volumes by 1% on average. Its competing phases and elements may have used any of our builds. Put on one zero, their energies agreed within 0.13 meV per atom in nine of ten, but about one magnetic run in fifty ended in another state."}, "notes": ["A learned potential took the relaxation's first steps, and DFT finished it. No distortion of lower symmetry was looked for, except any that an order of spins or orbitals brings, so the crystal may be unstable against one.", "The hull is built from a list of measured and predicted phases of these elements, in the same method. Most of those were relaxed by a learned potential and then loosely by DFT, which in a few left the potential's cell as it was.", "In our tests the cohesive energies of 22 transition metals missed by 0.4 eV per atom on average, and a compound carries its elements' errors in proportion.", "A label such as O1 counts that element's sites, in the structure's order.", "The formation energy is relative to bcc Li, fcc Pd (ferromagnetic in r²SCAN, unlike the real metal; the moments lower that metal by about 10 meV per Pd atom), fcc Rh and O₂ molecules.", "Our list of phases has no other structure of this formula, so none was compared."], "caution": "Some of these results are doubtful; see the notes after them.", "structure": {"cell": {"a": 5.25, "b": 9.12, "c": 5.063, "beta": 110.06}, "sites": [["Li", "4g", 0, 0.1626, 0], ["Pd", "2c", 0, 0, 0.5], ["Rh", "4h", 0, 0.335, 0.5], ["O", "4i", 0.2497, 0, 0.2755], ["O", "8j", 0.2346, 0.1692, 0.7183]], "relaxed_in": "r²SCAN", "before_relaxation": {"source": "a calculated one from the Alexandria database", "space_group": "C2/m", "cell": {"a": 5.338, "b": 9.293, "c": 5.136, "beta": 110.19}, "sites": [["Li", "4g", 0, 0.1628, 0], ["Pd", "2c", 0, 0, 0.5], ["Rh", "4h", 0, 0.335, 0.5], ["O", "4i", 0.2521, 0, 0.2775], ["O", "8j", 0.2355, 0.1703, 0.7166]]}}, "values": {"formation_energy_eV_per_atom": -1.175, "energy_above_hull_meV_per_atom": 69, "cohesive_energy_eV_per_atom": 4.37, "band_gap_eV": 0.73, "gap_is_direct": false, "least_direct_gap_eV": 0.76, "density_g_per_cm3": 6.16, "volume_Å3_per_atom": 10.35, "magnetic_order": "none", "dimensions_of_bonding": 3, "is_polar": false, "nearest_neighbours_Å": {"Pd–O": 2.01, "Rh–O": 2.02, "Li–O": 2.15}, "neighbours": {"Li": "6 O (2 at 2.15, 2 at 2.18 and 2 at 2.23 Å) [LiO₆ octahedron, angles 86 to 95°]", "Pd": "6 O (2 at 2.01 and 4 at 2.05 Å) [PdO₆ octahedron, angles 82 to 98°]", "Rh": "6 O (2 at 2.02, 2 at 2.05 and 2 at 2.06 Å) [RhO₆ octahedron, angles 83 to 98°]", "O1": "1 Pd at 2.01 Å, 2 Rh at 2.06 Å and 2 Li at 2.15 Å", "O2": "2 Rh at 2.02 and 2.05 Å, 1 Pd at 2.05 Å and 2 Li at 2.18 and 2.23 Å"}, "shortest_distances_of_other_pairs_Å": {"Li–Pd": 2.93, "Li–Rh": 2.96, "Li–Li": 2.97, "Rh–Rh": 3.01, "Pd–Rh": 3.03}, "lowest_mixture_of_other_formulas": [{"formula": "Li5Rh3O8", "space_group": "P-1", "share_of_atoms": 0.485, "formation_energy_eV_per_atom": -1.558, "structure_is_by_analogy": true}, {"formula": "RhO2", "space_group": "P4_2/mnm", "share_of_atoms": 0.273, "formation_energy_eV_per_atom": -0.956, "structure_is_from": "the Materials Project"}, {"formula": "LiPd3O4", "space_group": "P-43n", "share_of_atoms": 0.242, "formation_energy_eV_per_atom": -0.94, "structure_is_by_analogy": true}], "energy_above_that_mixture_meV_per_atom": 69}, "notes_on_the_results": {"notes": ["Through its 6 O, Li shares edges with 3 Li, 2 Pd and 4 Rh, and corners with 2 Pd and 4 Rh. Through its 6 O, Pd shares edges with 4 Li and 6 Rh, and corners with 4 Li. Through its 6 O, Rh shares edges with 4 Li, 3 Pd and 3 Rh, and corners with 4 Li.", "No moments survive from a start with parallel spins.", "The band gap is indirect, from a point near k = (0.11, 0.67, 0.37) to a point near k = (0.2, 1, 0.32). At their nearest, the two edges' k-points lie 0.25 Å⁻¹ apart. The least direct gap lies at a point near k = (0.15, 1, 0.33). Here k is in the reciprocal axes of the conventional cell.", "In our tests on compounds of Rh, Ir, Pd, Pt or Au with oxygen or a halogen, so narrow a gap in r²SCAN was typically 45 to 65% narrower than HSE06's, which may itself be too wide."]}, "run_times": {"relaxation_and_ground_state": ["The learned potential PET-MAD, first guess at the structure, which DFT may not use (11 atoms): 16 s on 4 vCPUs (AMD EPYC).", "r²SCAN single point, 3 runs (11 atoms): from 11 s (100 k-points, spin-polarised) to 20 s (320 k-points) on 4 vCPUs (Intel Xeon), summing to 46 s.", "r²SCAN relaxation (11 atoms, 180 k-points, 6 steps): 7 s on 16 vCPUs (Intel Xeon).", "r²SCAN single point with band energies (11 atoms, 6×6×6 k-mesh, bands at 308 k-points): 10 s on 16 vCPUs (Intel Xeon).", "r²SCAN single point with band energies (11 atoms, 6×6×6 k-mesh, bands at 37 k-points): 11 s on 4 vCPUs (Intel Xeon).", "Together these used 9.4 vCPU-minutes."]}}